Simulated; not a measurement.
{"formula": "Bi4Ti3O12", "space_group": "I4/mmm", "property": "electric field gradients and quadrupole couplings", "method": {"name": "r²SCAN", "program": "dft", "known_error": "In our tests on 74 crystals, 83 quadrupole couplings of various elements lay typically 10% from the measured ones, and within 25% four times in five, though small ones can be far off."}, "notes": ["The gradients are for atoms at rest. Vzz is the tensor's principal value of largest size. A coupling is the size of eQVzz/h, for the isotope's tabulated quadrupole moment Q (Stone, IAEA, INDC(NDS)-0833, 2021, and for Bi arXiv:2503.19488). A site's number counts its element's sites in the structure's order. The gradients are calculated with harder PAW data than usual, which can change the gradients at elements other than Bi by about a tenth.", "Spin–orbit coupling is left out, which can move the gradients at and beside Bi. In our tests it moved some heavy elements' by next to nothing, and Bi's in Bi₂Se₃ by over half.", "The remaining notes are on the crystal's structure and ground state.", "The gap in r²SCAN is typically 20 to 30% too narrow, by our tests.", "With spin–orbit coupling a gap in r²SCAN is usually too narrow, so it needn't be nearer the real one than the gap without."], "values": {"sites": {"Bi1": {"Vzz_1e21_V_per_m2": -26.1, "asymmetry": 0.0, "Vzz_axis": "along c", "isotope": "209Bi", "quadrupole_coupling_size_MHz": 267, "highest_NQR_line_MHz": 44.4}, "Bi2": {"Vzz_1e21_V_per_m2": 2.29, "asymmetry": 0.0, "Vzz_axis": "along c", "isotope": "209Bi", "quadrupole_coupling_size_MHz": 23.4, "highest_NQR_line_MHz": 3.9}, "Ti1": {"Vzz_1e21_V_per_m2": 2.49, "asymmetry": 0.0, "isotope": "49Ti", "quadrupole_coupling_size_MHz": 14.9, "highest_NQR_line_MHz": 3.19}, "Ti2": {"Vzz_1e21_V_per_m2": -1.15, "asymmetry": 0.0, "isotope": "49Ti", "quadrupole_coupling_size_MHz": 6.84, "highest_NQR_line_MHz": 1.47}, "O1": {"Vzz_1e21_V_per_m2": 1.28, "asymmetry": 0.33, "isotope": "17O", "quadrupole_coupling_size_MHz": 0.794, "highest_NQR_line_MHz": 0.233}, "O2": {"Vzz_1e21_V_per_m2": 0.166, "asymmetry": 0.0, "isotope": "17O", "quadrupole_coupling_size_MHz": 0.103, "highest_NQR_line_MHz": 0.031}, "O3": {"Vzz_1e21_V_per_m2": -1.64, "asymmetry": 0.0, "isotope": "17O", "quadrupole_coupling_size_MHz": 1.01, "highest_NQR_line_MHz": 0.304}, "O4": {"Vzz_1e21_V_per_m2": -3.5, "asymmetry": 0.0, "isotope": "17O", "quadrupole_coupling_size_MHz": 2.16, "highest_NQR_line_MHz": 0.649}, "O5": {"Vzz_1e21_V_per_m2": -1.42, "asymmetry": 0.55, "isotope": "17O", "quadrupole_coupling_size_MHz": 0.88, "highest_NQR_line_MHz": 0.251}}}, "structure": {"cell": {"a": 3.811, "c": 32.764}, "sites": [["Bi", "4e", 0, 0, 0.2886], ["Bi", "4e", 0, 0, 0.4332], ["Ti", "2a", 0, 0, 0], ["Ti", "4e", 0, 0, 0.128], ["O", "4c", 0, 0.5, 0], ["O", "4d", 0, 0.5, 0.25], ["O", "4e", 0, 0, 0.0598], ["O", "4e", 0, 0, 0.1822], ["O", "8g", 0, 0.5, 0.1156]], "relaxed_in": "r²SCAN", "starting_structure": "a calculated one from the Materials Project"}, "ground_state": {"method": "r²SCAN", "program": "dft", "energy_above_hull_meV_per_atom": 58, "magnetic_order": "none"}, "notes_on_the_results": {"notes": ["By Löwdin's projections, Bi1's p orbital along the axis of Vzz holds 0.60 electrons, and the two across it 0.51 each on average; Bi2's p orbital along the axis of Vzz holds 0.49 electrons, and the two across it 0.50 each on average. These counts move charge from anions to cations, so they compare only between sites with like neighbours, and to about 0.03 electron. So small an imbalance says little about the gradient.", "The remaining notes are on the crystal's structure and ground state.", "The crystal lies 58 meV per atom above another structure of this formula, one from the Materials Project in space group Pc."]}, "run_times": {"this_property": ["r²SCAN single point with electric field gradients (19 atoms, 200 k-points, 800 eV cutoff): 17 s on 4 vCPUs (AMD EPYC).", "r²SCAN single point (19 atoms, 200 k-points): 10 s on 4 vCPUs (AMD EPYC).", "Together these used 1.8 vCPU-minutes."]}}